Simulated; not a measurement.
{"formula": "YScSe3", "space_group": "C2/m", "property": "point defect", "of": {"defect": "Br on Se's site", "site": ["Se", "4i", 0.25, 0, 0.743]}, "method": {"name": "HSE06 supercell at one k-point, with the atoms held where r²SCAN+rVV10 left them after a search in PBEsol, and corrected for its size", "program": "VASP 6.6.1, with our DFT code for the band gap and the permittivities, and pydefect 0.10.1 for the correction"}, "notes": ["Charges from +1 to −1 were calculated, in a supercell of 50 atoms whose images lie 11.0 Å apart. There, at one mean-value k-point, away from Γ, VASP relaxed eleven defect structures with PBEsol, and then, with r²SCAN+rVV10, the best at each charge that the defect held. A relaxation stops, often at its first step in the second functional, once it is predicted to gain under 4 meV more in the first or 8 meV in the second, and that gain is counted. One that runs out of steps may have up to 50 meV left. The size correction (after Kumagai and Oba) uses a static permittivity of 18 to 26 by axis. Of two sites it is on the one that is lowest at a charge of +1, by 0.13 eV in PBEsol. Its other charges were started only there, and on another site its levels may differ.", "Only the nearest neighbours are listed, so longer bonds may be left out.", "A shallow level's depth isn't the hybrid's own, since the model takes its mass and permittivity from the study in r²SCAN."], "caution": "Some of these results are doubtful; see the notes after them.", "structure": {"cell": {"a": 6.822, "b": 12.063, "c": 6.68, "beta": 109.79}, "sites": [["Y", "4g", 0, 0.3318, 0], ["Sc", "2a", 0, 0, 0], ["Sc", "2d", 0, 0.5, 0.5], ["Se", "4i", 0.25, 0, 0.743], ["Se", "8j", 0.244, 0.156, 0.2535]], "relaxed_in": "r²SCAN+rVV10", "starting_structure": "a calculated one from the Alexandria database"}, "values": {"host_band_gap_eV": 1.44, "stable_charges": [1, 0], "transition_levels": [{"charges": "+1/0", "above_valence_band_eV": 1.43, "below_conduction_band_eV": 0.01, "kind": "shallow donor"}]}, "ground_state": {"method": "r²SCAN+rVV10", "program": "our DFT code", "energy_above_hull_meV_per_atom": 25, "magnetic_order": "none"}, "notes_on_the_results": {"notes": ["VASP then ran HSE06 on two of the defect's structures and on the perfect cell, with the atoms held. Those are the states that were stable in r²SCAN or might become so, and the hybrid hasn't tested any other charge. The valence-band top is the perfect cell's highest level, moved by r²SCAN's step from its k-point to the true top, and the gap of 1.4 eV is HSE06's by our DFT code.", "As the Fermi level rises through the gap, the defect's charge goes from +1 to 0. (+1/0) is shallow: no deeper state of its electron was found, and a hydrogen-like model with a calculated band mass of 0.42 free-electron masses binds it by roughly 0.013 eV. No negative state was found to be stable in the gap.", "Counting from the valence-band top, the study from r²SCAN+rVV10's energies, in the same gap, has (+1/0) shallow, about 0.013 eV from the conduction-band bottom by a hydrogen-like model.", "At a charge of +1, it has 2 Sc at 2.85 to 3.00 Å and 2 Y at 2.95 Å, where Se had 2 Sc at 2.72 to 2.80 Å and 2 Y at 2.83 Å.", "In HSE06 some of the charge is in a band at a charge of 0, so that state is left out.", "At a charge of −1 the extra electrons spread widely from each of the search's usual starting structures that settled in PBEsol, whose conduction band lies too low. So four distorted starting structures were relaxed again at a k-point where that band lies 0.38 eV higher. None gave a settled structure with those electrons localised in the gap. A DX centre isn't ruled out.", "These further numbers aren't settled. A state at a charge of 0 isn't counted, since some of the charge is in a band. If it is counted, then by HSE06's own states, at +1 and 0, (+1/0) lies 0.20 eV inside the conduction band. The energy of so spread an electron depends on the cell. At its one k-point, the perfect crystal's lowest empty level lies 0.41 eV above the conduction-band bottom, and the electron gains up to 0.10 eV by exchange with itself.", "The remaining notes are on the crystal's structure and ground state.", "At its size, the gap in r²SCAN+rVV10 is typically 20 to 40% too narrow, by our tests, and can be under half the real one."], "on_the_method": {"known_error": "Twenty donors' levels were 0.13 eV from measured ones on average, but the eight deeper than 0.1 eV were 0.3 off and the worst 1.2."}}, "run_times": {"this_property": ["Our DFT code, r²SCAN single point, 2 runs (10 atoms): 8 s (36 k-points) and 21 s (180 k-points) on 4 vCPUs (AMD EPYC).", "Our DFT code, r²SCAN single point with band energies, 3 runs (10 atoms): from 12 s (80 k-points, bands at 4 k-points) to 25 s (36 k-points, bands at 68 k-points) on 4 vCPUs (AMD EPYC), summing to 50 s.", "Our DFT code, HSE06 single point (10 atoms, 4×4×4 k-mesh): 78 s on 16 vCPUs (AMD EPYC).", "Our DFT code, r²SCAN DFPT Γ-point phonons, permittivity and Born charges with their ground state (10 atoms, 4×4×4 k-mesh, further k-points of its own for the field's response): 65 s on 16 vCPUs (AMD EPYC).", "pydefect, finite-size charge corrections, 11 runs: 2 to 3 s each on 4 vCPUs, summing to 27 s.", "Its runs, timed or not, include those on the perfect crystal, and the semilocal search for the defect's structures."]}}